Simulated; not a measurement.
{"formula": "SrCaSi", "space_group": "P-62m", "property": "optical response and colour of a metal", "method": {"name": "r²SCAN", "program": "dft", "known_error": "In our tests on 21 metals, its reflectance near 633 nm missed the measured one by 4 percentage points in the median, but by 19 to 28 in copper, TiN and AuAl₂, and in an earlier test by 38 in VN."}, "notes": ["The spectrum is that of independent particles, without local fields or spin–orbit coupling. The free electrons' damping isn't calculated, but taken as 0.1 eV. The transitions between bands are smeared by 0.1 eV, and their lifetimes, which would smooth peaks and dips, are left out.", "A reflectance is a flat surface's at normal incidence, and the colour is that of its mirror reflection in daylight. They and ε are means over polarisations. The film is free-standing and has that mean ε, and the sunlight is AM1.5G. The sphere is far smaller than the wavelength, and a value for a range is a mean over photon energy."], "caution": "Some of these results are doubtful; see the notes after them.", "values": {"unscreened_plasma_energy_of_free_electrons_eV": null, "polarisation_of_plasmon_and_onset": "none, as they are those of the mean ε", "lowest_plasmon_eV": null, "interband_onset_eV": null, "reflectance_percent": {"450 nm": 46, "550 nm": 49, "633 nm": 51, "650 nm": 51}, "permittivity_at_633_nm": {"ε1": 8.3, "ε2": 23}, "interband_ε2": {"0.5 eV": 4.2, "0.75 eV": 2.9, "1 eV": 1.9, "1.25 eV": 4.2, "1.5 eV": 12, "2 eV": 21, "3 eV": 9.0, "5 eV": 3.7}, "colour_CIELAB": {"L*": 76, "a*": -2, "b*": 3, "C*": 4}, "sunlight_absorbed_by_an_opaque_piece_percent": 56, "daylight_through_a_10_nm_film_percent": 24, "width_of_hyperbolic_range_eV": 0.0, "absorption_of_a_small_sphere_in_water_um2_per_um3": {"400 to 700 nm": 17, "700 to 1350 nm": 1.9}, "mean_interband_ε2_from_800_to_2500_nm": 4.6}, "structure": {"cell": {"a": 8.069, "c": 4.841}, "sites": [["Sr", "3f", 0.4188, 0, 0], ["Ca", "3g", 0.7434, 0, 0.5], ["Si", "1a", 0, 0, 0], ["Si", "2d", "1/3", "2/3", 0.5]], "relaxed_in": "r²SCAN", "starting_structure": "a calculated one from the Open Quantum Materials Database"}, "ground_state": {"method": "r²SCAN", "program": "dft", "energy_above_hull_meV_per_atom": 41, "magnetic_order": "none"}, "notes_on_the_results": {"notes": ["In this method it is a semimetal, whose few free carriers depend on how the Fermi level is smeared. Their plasma energy comes out about 0.3 eV (0.1 across c and 0.5 along c), which is too rough to count as a value, and the plasmon gets none either.", "Up to 8 eV, the mean ε₂ of the transitions between bands has local peaks of 24 at 1.9 eV and 11 at 3.5 eV. It is already over 1 at 0.3 eV, the lowest energy that is looked at, so no onset is given.", "At 633 nm, by axis, ε is 6.4 + 27i across c and 12 + 14i along c. Depending on the polarisation, it reflects 55% across c and 43% along c, a contrast of 13 points by the unrounded values.", "Between 0.5 and 5 eV, a small sphere of it in water absorbs with its most prominent peak at 4.80 eV, where its cross-section for each volume is 98 μm² per μm³ and ε is −1.1 + 3.3i for the polarisation that absorbs most. The sphere's plasmon needs ε₁ near −3.5 and a small ε₂.", "From 2.38 eV to 3.11 eV, ε₁ is negative for one polarisation and positive for another, and that is the widest of several such stretches. But to count as hyperbolic it has to be larger in size than ε₂ in both, and no such range is 0.05 eV wide. Within that stretch it comes nearest at 2.79 eV, where ε is −2.5 + 8.9i across c and 2.8 + 9.9i along c.", "The remaining notes are on the crystal's structure and ground state.", "The crystal lies 41 meV per atom above another structure of this formula, a measured one (COD 1528697) in space group Pnma.", "The ground state's bands, in r²SCAN, touch or overlap only slightly, and that functional can close a real gap."]}, "run_times": {"this_property": ["r²SCAN single point with independent-particle optics (9 atoms, 324 k-points, 141 bands, k·p interpolation between the k-points): 72 s on 4 vCPUs (AMD EPYC)."]}}